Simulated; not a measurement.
{"formula": "ZnCr2Se2S2", "space_group": "F-43m", "property": "magnetic ordering temperature, exchange couplings and magnons", "method": {"name": "r²SCAN fit to collinear orders' energies, with a classical Monte Carlo", "program": "The DFT code and UppASD 6.0.2", "known_error": "On insulators in our tests, it came within a quarter of the measured ordering temperature for 8 of 17, and was mostly too high."}, "notes": ["The couplings are from the energies of collinear orders, with the relaxed crystal held. 11 runs were made, in cells of up to 28 atoms. The k-meshes have 25 to 64 points. The order's distortion, which is averaged out of the structure, is left out of these runs too. It lowers the calculated order, so the model can understate that order's stability and its ordering temperature.", "The Curie–Weiss temperature is much rougher than an ordering temperature, and can have the wrong sign where couplings compete.", "A coupling's neighbours are the number of such pairs that an atom of its first site has, on average.", "With the same couplings, quantum spins S would have mean-field and Curie–Weiss temperatures (S + 1)/S times as large as these classical ones.", "For Cr, Mn, Fe and Ni, r²SCAN's couplings are about 1.2 to 2.2 times too strong (judging by Alaei et al., arXiv:2504.15764). Classical spins order too low, which partly hides that in the temperature.", "The remaining notes are on the crystal's structure and ground state.", "r²SCAN can choose the wrong magnetic order, or give one to a crystal that really has none."], "caution": "Some of these results are doubtful; see the notes after them.", "values": {"neel_temperature_K": null, "mean_field_temperature_K": 200, "curie_weiss_temperature_K": 61, "model_keeps_the_order": true, "magnon_bandwidth_meV": 50, "fastest_magnon_speed_km_per_s": 8.6, "mean_spins_with_what_they_induce_μB": {"Cr": 3.0}, "chief_couplings": [{"pair": "Cr–Cr", "distance_Å": 3.48, "neighbours": 3, "spins": "67% opposed", "J_meV": -5.1}, {"pair": "Cr–Cr", "distance_Å": 3.77, "neighbours": 3, "spins": "parallel", "J_meV": 14.2}, {"pair": "Cr–Cr", "distance_Å": 7.25, "neighbours": 6, "spins": "67% opposed", "J_meV": -1.3}, {"pair": "Cr–Cr", "distance_Å": 7.25, "neighbours": 6, "spins": "67% opposed", "J_meV": -0.7}]}, "structure": {"cell": {"a": 10.255}, "sites": [["Zn", "4a", 0, 0, 0], ["Zn", "4c", 0.25, 0.25, 0.25], ["Cr", "16e", 0.6199, 0.6199, 0.6199], ["Se", "16e", 0.8652, 0.8652, 0.8652], ["S", "16e", 0.3839, 0.3839, 0.3839]], "relaxed_in": "r²SCAN", "starting_structure": "a calculated one from the Materials Project"}, "ground_state": {"method": "r²SCAN", "program": "dft", "energy_above_hull_meV_per_atom": 11, "magnetic_order": "antiferromagnetic"}, "notes_on_the_results": {"notes": ["They are fitted to E = −Σ J e·e over pairs of unit vectors, so a positive J favours parallel spins. There are 5 couplings, out to 7.3 Å, which take in those of longer bonds. Of the couplings, 1 is too small to tell from none, and taken as none. The fit misses the energies by 0.41 meV per spin, where those energies span 39 meV per spin. So large a misfit could hide weak couplings that matter, so the results are rough.", "All of one atom's couplings add up to: Cr +51.6 meV. In such a sum each counts as positive where it favours this order. In the model, parallel spins lie 18 meV per spin above this order, with the structure held.", "In the model this order is stable against every small turn, so no spiral, canting or other order lies lower.", "In a classical Monte Carlo (UppASD) it orders at 38 K, against 200 K in mean field. In two directions or three the order has next to no stiffness against a slow twist, since its couplings are weak there, or cancel. The Monte Carlo's figure then rests on what little holds the order together, and on the shape of the sample that was simulated, so it isn't given as a value. Whether and where the real crystal orders would also depend on quantum fluctuations and on the anisotropy, which is left out.", "The magnons are from linear spin-wave theory without anisotropy. The long waves' speed in the slowest direction couldn't be settled.", "The remaining notes are on the crystal's structure and ground state.", "In its magnetic order, a distortion strains the crystal by up to 0.3% and shifts atoms by up to 0.01 Å, which is averaged out in the structure that is given.", "Without a U, the gap in r²SCAN of a compound with moments on an open d shell can be several times too narrow."]}, "run_times": {"this_property": ["r²SCAN single point, 8 runs (spin-polarised): from 17 s (14 atoms, 4×4×4 k-mesh) to 72 s (28 atoms, 36 k-points) on 4 vCPUs (AMD EPYC), summing to 5.4 min.", "r²SCAN single point, 3 runs (28 atoms, spin-polarised): from 20 s (36 k-points) to 28 s (25 k-points) on 16 vCPUs (AMD EPYC), summing to 70 s.", "UppASD, classical Heisenberg Monte Carlo temperature scan with the model's ground state and spin waves (8 spins and 72 couplings per cell, supercells of some thousands of spins): 28 s on 16 vCPUs (AMD EPYC).", "Together these used 48 vCPU-minutes."]}}